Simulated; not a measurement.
{"formula": "MgCuAg2", "space_group": "I-4m2", "property": "optical response and colour of a metal", "method": {"name": "r²SCAN", "program": "dft", "known_error": "In our tests on 21 metals, its reflectance near 633 nm missed the measured one by 4 percentage points in the median, but by 19 to 28 in copper, TiN and AuAl₂, and in an earlier test by 38 in VN."}, "notes": ["The spectrum is that of independent particles, without local fields or spin–orbit coupling. The free electrons' damping isn't calculated, but taken as 0.1 eV. The transitions between bands are smeared by 0.1 eV, and their lifetimes, which would smooth peaks and dips, are left out.", "A reflectance is a flat surface's at normal incidence, and the colour is that of its mirror reflection in daylight. They and ε are means over polarisations. The film is free-standing and has that mean ε, and the sunlight is AM1.5G. The sphere is far smaller than the wavelength, and a value for a range is a mean over photon energy. The dip is the lowest clear local minimum from 390 to 750 nm, and its place is only rough.", "r²SCAN puts the filled d bands of Cu and Ag too high, so any transitions from them begin too low, in a true metal by some tenths of an eV.", "The lowest plasmon is taken as the first energy at which ε₁ rises through zero with an ε₂ under 2, or under 5 if that zero is sharp. The strongest peak of energy loss can lie far higher."], "values": {"unscreened_plasma_energy_of_free_electrons_eV": 8.71, "least_unscreened_plasma_energy_over_polarisations_eV": 8.62, "polarisation_of_plasmon_and_onset": "none, as they are those of the mean ε", "lowest_plasmon_eV": 7.91, "interband_onset_eV": null, "reflectance_percent": {"450 nm": 43, "550 nm": 86, "633 nm": 93, "650 nm": 94}, "permittivity_at_633_nm": {"ε1": -16, "ε2": 2.3}, "dip_in_reflectance": {"wavelength_nm": 470, "reflectance_percent": 40}, "interband_ε2": {"0.5 eV": 34, "0.75 eV": 23, "1 eV": 7.8, "1.25 eV": 4.0, "1.5 eV": 2.5, "2 eV": 1.2, "3 eV": 9.7, "5 eV": 3.3}, "plasmonic_quality_−ε1/ε2_at_633_nm": 6.8, "colour_CIELAB": {"L*": 93, "a*": -1, "b*": 34, "C*": 34}, "sunlight_absorbed_by_an_opaque_piece_percent": 15, "daylight_through_a_10_nm_film_percent": 61, "width_of_hyperbolic_range_eV": 0.0, "absorption_of_a_small_sphere_in_water_um2_per_um3": {"400 to 700 nm": 29, "700 to 1350 nm": 0.73}, "mean_interband_ε2_from_800_to_2500_nm": 13}, "structure": {"cell": {"a": 3.962, "c": 8.14}, "sites": [["Mg", "2a", 0, 0, 0], ["Cu", "2c", 0, 0.5, 0.25], ["Ag", "2b", 0, 0, 0.5], ["Ag", "2d", 0, 0.5, 0.75]], "relaxed_in": "r²SCAN", "starting_structure": "a calculated one from the Alexandria database"}, "ground_state": {"method": "r²SCAN", "program": "dft", "energy_above_hull_meV_per_atom": 68, "magnetic_order": "none"}, "notes_on_the_results": {"notes": ["The free electrons' plasma energy is 8.71 eV (8.6 across c and 8.9 along c). With the transitions between bands, the lowest plasmon lies at 7.91 eV, where the mean ε₁ rises through zero and ε₂, with the free electrons' part, is 1.7. By axis, the lowest plasmons are: 7.84 eV across c and none under 8 eV along c.", "Up to 8 eV, the mean ε₂ of the transitions between bands has a local peak of 9.7 at 3.0 eV. It is already over 1 at 0.3 eV, the lowest energy that is looked at, so no onset is given. A clear window, in which it stays under 1 just above the plasmon, is looked for only where the plasmon lies under 5 eV.", "At 633 nm, depending on the polarisation, it reflects 93% across c and 95% along c, a contrast of 2 points.", "Between 0.5 and 5 eV, a small sphere of it in water absorbs with its most prominent peak at 2.45 eV, where its cross-section for each volume is 79 μm² per μm³ and ε is −4.1 + 2.7i. By 5 eV that cross-section has risen further, to 125. The sphere's plasmon needs ε₁ near −3.5 and a small ε₂.", "From 7.85 eV to 8 eV, the highest that is looked at, ε₁ is negative for one polarisation and positive for another. But to count as hyperbolic it has to be larger in size than ε₂ in both, and no such range is 0.05 eV wide. Within that stretch it comes nearest at 7.93 eV, where ε is 0.04 + 1.7i across c and −0.04 + 1.8i along c."]}, "run_times": {"this_property": ["r²SCAN single point with independent-particle optics (4 atoms, 972 k-points, 486-point k-mesh for the optics, 55 bands, k·p interpolation between the k-points): 22 s on 4 vCPUs (Intel Xeon)."]}}